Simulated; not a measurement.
{"formula": "Pb2US4", "space_group": "Pbam", "property": "band gap", "method": {"name": "HSE06, without phonons or spin–orbit coupling", "program": "dft", "known_error": "We have no test on such magnets, and in our tests on four magnetic dioxides of actinides HSE06 missed the measured gap by 0.3 eV on average."}, "notes": ["Spin–orbit coupling, which is left out, may narrow this gap.", "In our tests on 186 insulators with lead, it took 0.3 eV off the gap in the median, and up to 1.4.", "HSE06 with spin–orbit coupling isn't set up here for magnets.", "The remaining notes are on the crystal's structure and ground state.", "A partly filled 5f shell has several states in r²SCAN, and a calculation can end in one that is up to 0.1 eV per atom above the lowest, with another gap and another ranking of the magnetic orders.", "The ground state's moments on uranium are the spins alone, without the orbital moments that spin–orbit coupling brings. The real moments on uranium, and their order, may be quite different, or they may vanish.", "r²SCAN puts the filled 5f levels of uranium too high and the empty ones too low, so the real gap may be much wider than r²SCAN's.", "The ground state's two gaps alone don't show whether spin–orbit coupling has inverted the bands.", "r²SCAN+rVV10 can choose the wrong magnetic order, or give one to a crystal that really has none."], "caution": "The crystal's structure or ground state is in some doubt; see the notes after the results.", "structure": {"cell": {"a": 7.285, "b": 12.284, "c": 4.144}, "sites": [["Pb", "4g", 0.1038, 0.3268, 0], ["U", "2b", 0, 0, 0.5], ["S", "4g", 0.2378, 0.0418, 0], ["S", "4h", 0.129, 0.7963, 0.5]], "relaxed_in": "r²SCAN+rVV10", "starting_structure": "a calculated one from the Alexandria database"}, "values": {"band_gap_eV": 1.93, "gap_type": "direct", "valence_top_at": "Γ", "conduction_bottom_at": "Γ", "least_direct_gap_eV": 1.93, "band_gap_with_spin_orbit_eV": null}, "ground_state": {"method": "r²SCAN+rVV10", "program": "dft", "energy_above_hull_meV_per_atom": 33, "band_gap_eV": 0.71, "band_gap_with_spin_orbit_eV": 0.32, "magnetic_order": "ferromagnetic", "kind_of_order_is_decided_in_this_method": false}, "notes_on_the_results": {"notes": ["Both edges belong to the majority spin.", "The remaining notes are on the crystal's structure and ground state.", "The magnetic order is undecided, since the lowest states are too close to rank with confidence.", "The gap depends on the order: in r²SCAN+rVV10 and on the same k-points, another state, with opposed spins and no net moment, has a gap that is 0.06 eV wider."]}, "run_times": {"this_property": ["HSE06 single point with band energies, 2 runs (14 atoms, 30 k-points, bands at 10 k-points, spin-polarised): 5.4 to 9.8 min each on 16 vCPUs.", "PBEsol+U single point, 2 runs (14 atoms, 6 k-points, spin-polarised): 17 s to 1.7 min each on 4 vCPUs (Intel Xeon).", "PBEsol+U search for the lowest filling of the orbitals (14 atoms, 6 k-points, spin-polarised, light settings): 2.7 min on 4 vCPUs (Intel Xeon).", "Together these used 4.4 vCPU-hours."]}}